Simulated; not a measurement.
{"formula": "Y2V2O7", "space_group": "Fd-3m", "property": "phonon spectrum", "method": {"name": "harmonic phonons by finite displacements in r²SCAN+U", "program": "Our DFT code for the forces and phonopy 4.13 for the interpolation, with our own scripts for the force constants and sums", "known_error": "In our tests of r²SCAN, 11 of 136 crystals with a measured structure had an imaginary mode, and in 7 crystals whose lowest mode was at 20i to 73i cm⁻¹, VASP's lay within 9 cm⁻¹ of it."}, "notes": ["Those differ slightly, which adds to the error of any difference between the runs, and can by itself fail a check.", "The force constants are from frozen waves at 3 distinct wavevectors, on a superlattice that is at least 14 Å across.", "The LO–TO splitting is from Born charges and ε∞ found by perturbation theory in our DFT code with PBEsol+U, on the crystal as relaxed in PBEsol+U, with a U of 2.4 eV on V, so the longitudinal modes and the highest frequency are less sure than the rest.", "The zone's boundary is listed only where a wave doubles the cell.", "The dispersion's lines are in the reciprocal axes of the conventional cell, and run from Γ up to the wave that doubles the primitive cell. A point with * is interpolated, which is least sure for the lowest branches, and can make a real mode imaginary. At ζ = 0 the longitudinal modes have their shift for that direction.", "A negative frequency is an imaginary one.", "The remaining notes are on the crystal's structure and ground state.", "r²SCAN+U can choose the wrong magnetic order, or give one to a crystal that really has none.", "A U can give moments to a compound with one d electron that really has none, as it does the metal SrVO₃, and VO₂, whose ions really pair."], "caution": "Some of these results are doubtful; see the notes after them.", "structure": {"origin_choice": 2, "cell": {"a": 10.002}, "sites": [["Y", "16c", 0, 0, 0], ["V", "16d", 0.5, 0.5, 0.5], ["O", "8a", 0.125, 0.125, 0.125], ["O", "48f", 0.4201, 0.125, 0.125]], "relaxed_in": "r²SCAN+U (U = 1 eV on V)", "starting_structure": "a calculated one from the Materials Project"}, "values": {"has_imaginary_modes": true, "most_imaginary_frequency_cm-1": -190, "most_imaginary_at": "X", "highest_frequency_cm-1": 764, "optical_frequencies_at_gamma_cm-1": [63, 63, 63, 72, 72, 72, 111, 111, 111, 111, 111, 144, 144, 144, 154, 154, 154, 190, 190, 190, 239, 239, 290, 290, 290, 305, 310, 310, 310, 319, 319, 319, 319, 319, 350, 350, 350, 356, 356, 356, 392, 446, 446, 446, 448, 466, 466, 466, 489, 489, 523, 545, 545, 545, 587, 587, 587, 588, 588, 588, 745, 745, 745], "frequencies_at_zone_boundary_cm-1": {"X": [-190, -190, 67, 67, 83, 83, 90, 90, 91, 91, 123, 123, 128, 128, 136, 136, 154, 154, 184, 184, 212, 212, 225, 225, 242, 242, 258, 258, 294, 294, 295, 295, 299, 299, 336, 336, 350, 350, 373, 373, 396, 396, 429, 429, 429, 429, 439, 439, 451, 451, 484, 484, 487, 487, 490, 490, 575, 575, 594, 594, 607, 607, 711, 711, 763, 763], "L": [47, 80, 80, 83, 83, 90, 90, 92, 92, 109, 109, 110, 112, 137, 137, 159, 177, 177, 206, 219, 219, 225, 225, 226, 239, 244, 248, 248, 272, 272, 286, 302, 308, 308, 328, 328, 338, 338, 341, 369, 372, 410, 410, 415, 426, 426, 431, 467, 467, 469, 472, 472, 488, 512, 512, 555, 555, 578, 585, 600, 600, 605, 669, 751, 751, 760]}, "dispersion_cm-1": {"(ζ, 0, 0)": {"ζ = 0": [0, 0, 0, 63, 63, 63, 72, 72, 104, 111, 111, 111, 111, 111, 144, 144, 144, 154, 154, 188, 190, 190, 239, 239, 274, 290, 290, 290, 305, 310, 310, 310, 319, 319, 319, 319, 331, 350, 350, 350, 356, 356, 392, 446, 446, 446, 448, 460, 466, 466, 489, 489, 523, 533, 545, 545, 587, 587, 587, 588, 588, 588, 671, 744, 744, 744], "ζ = 1/2*": [-84, -84, 50, 50, 73, 84, 84, 104, 106, 106, 110, 117, 118, 137, 137, 146, 161, 161, 168, 188, 188, 188, 227, 227, 243, 257, 260, 267, 287, 290, 290, 313, 313, 330, 333, 340, 340, 343, 351, 359, 367, 397, 397, 428, 438, 438, 446, 449, 470, 472, 472, 479, 498, 524, 524, 540, 573, 578, 578, 595, 595, 605, 688, 733, 755, 755], "ζ = 1": [-190, -190, 67, 67, 83, 83, 90, 90, 91, 91, 123, 123, 128, 128, 136, 136, 154, 154, 184, 184, 212, 212, 225, 225, 242, 242, 258, 258, 294, 294, 295, 295, 299, 299, 336, 336, 350, 350, 373, 373, 396, 396, 429, 429, 429, 429, 439, 439, 451, 451, 484, 484, 487, 487, 490, 490, 575, 575, 594, 594, 607, 607, 711, 711, 763, 763]}, "(ζ, ζ, 0)": {"ζ = 0": [0, 0, 0, 63, 63, 63, 72, 72, 104, 111, 111, 111, 111, 111, 144, 144, 144, 154, 154, 188, 190, 190, 239, 239, 274, 290, 290, 290, 305, 310, 310, 310, 319, 319, 319, 319, 331, 350, 350, 350, 356, 356, 392, 446, 446, 446, 448, 460, 466, 466, 489, 489, 523, 533, 545, 545, 587, 587, 587, 588, 588, 588, 671, 744, 744, 744], "ζ = 1/2*": [-117, 42, 72, 76, 78, 89, 96, 96, 110, 111, 112, 117, 118, 130, 143, 158, 165, 167, 192, 193, 197, 220, 224, 228, 228, 253, 258, 263, 270, 274, 297, 297, 321, 324, 326, 330, 336, 350, 353, 365, 382, 391, 408, 415, 420, 433, 441, 449, 463, 473, 474, 485, 487, 515, 519, 526, 556, 574, 580, 598, 604, 605, 688, 740, 753, 762], "ζ = 1": [-190, -190, 67, 67, 83, 83, 90, 90, 91, 91, 123, 123, 128, 128, 136, 136, 154, 154, 184, 184, 212, 212, 225, 225, 242, 242, 258, 258, 294, 294, 295, 295, 299, 299, 336, 336, 350, 350, 373, 373, 396, 396, 429, 429, 429, 429, 439, 439, 451, 451, 484, 484, 487, 487, 490, 490, 575, 575, 594, 594, 607, 607, 711, 711, 763, 763]}, "(ζ, ζ, ζ)": {"ζ = 0": [0, 0, 0, 63, 63, 63, 72, 72, 104, 111, 111, 111, 111, 111, 144, 144, 144, 154, 154, 188, 190, 190, 239, 239, 274, 290, 290, 290, 305, 310, 310, 310, 319, 319, 319, 319, 331, 350, 350, 350, 356, 356, 392, 446, 446, 446, 448, 460, 466, 466, 489, 489, 523, 533, 545, 545, 587, 587, 587, 588, 588, 588, 671, 744, 744, 744], "ζ = 1/4*": [53, 53, 56, 74, 74, 75, 75, 91, 107, 107, 110, 115, 115, 140, 140, 145, 147, 170, 170, 181, 181, 208, 238, 238, 260, 262, 262, 269, 286, 297, 297, 317, 317, 317, 324, 324, 340, 340, 342, 363, 375, 394, 394, 428, 433, 433, 443, 463, 470, 470, 476, 476, 499, 532, 532, 561, 567, 567, 586, 595, 595, 599, 671, 749, 749, 752], "ζ = 1/2": [47, 80, 80, 83, 83, 90, 90, 92, 92, 109, 109, 110, 112, 137, 137, 159, 177, 177, 206, 219, 219, 225, 225, 226, 239, 244, 248, 248, 272, 272, 286, 302, 308, 308, 328, 328, 338, 338, 341, 369, 372, 410, 410, 415, 426, 426, 431, 467, 467, 469, 472, 472, 488, 512, 512, 555, 555, 578, 585, 600, 600, 605, 669, 751, 751, 760]}}, "density_of_states": {"bin_width_cm-1": 40, "percent_of_modes": [0, 4, 12, 6, 6, 6, 7, 7, 8, 4, 8, 7, 5, 3, 6, 2, 0, 1, 3, 1], "percent_imaginary": 2.2}, "mean_frequency_cm-1": null, "zero_point_energy_meV_per_atom": null, "vibrational_entropy_J_per_K_mol_atoms": null, "isochoric_heat_capacity_J_per_K_mol_atoms": null}, "ground_state": {"method": "r²SCAN+U", "program": "our DFT code", "energy_above_hull_meV_per_atom": 40, "magnetic_order": "ferromagnetic"}, "notes_on_the_results": {"notes": ["There are imaginary modes at 1 of the 3 wavevectors that were calculated. The lowest calculated mode is 190i cm⁻¹ at X. It has 81% of its kinetic energy on O and 15% on V. O moves furthest. So the crystal would distort at 0 K, unless zero-point motion prevents it. Heat can make such a structure stable, which harmonic phonons can't show.", "The optical frequencies at Γ are without the shift of the longitudinal modes, which takes none above the highest.", "The sums over the modes don't count as values, since they need every mode to be real. With every imaginary mode, which is 2.2% of all, taken as a real one of the same size, the sums over the zone give a mean frequency of 331 cm⁻¹, a zero-point energy of 61.5 meV per atom, and at 298 K an entropy of 21.4 and a heat capacity of 19.7 J/(K·mol of atoms). The lowest gap in the spectrum runs from 611 to 669 cm⁻¹.", "The forces are those of its calculated ferromagnetic order at 0 K.", "The remaining notes are on the crystal's structure and ground state.", "Learned potentials relaxed some other structures of this formula and put them higher, and DFT didn't calculate them, so one may still be lower."]}, "run_times": {"this_property": ["Our DFT code, r²SCAN+U single point (22 atoms, 6×6×6 k-mesh, spin-polarised): 16 s on 4 vCPUs (AMD EPYC 9R45).", "Our DFT code, r²SCAN+U single point, 13 runs (spin-polarised): from 73 s (22 atoms, 6×6×6 k-mesh) to 5.1 min (44 atoms, 108 k-points) on 16 vCPUs, summing to 45 min.", "Our DFT code, r²SCAN+U single point (44 atoms, 108 k-points, spin-polarised): 9 s on one H100 GPU.", "Our DFT code, r²SCAN+U single point, 5 runs (22 atoms, 6×6×6 k-mesh, spin-polarised): 16 to 18 min each on 4 vCPUs, summing to 85 min.", "Our DFT code, PBEsol+U single point, 5 runs (22 atoms, spin-polarised): from 5 s (3×3×3 k-mesh, light settings) to 38 s (6×6×6 k-mesh) on 4 vCPUs, summing to 73 s.", "Our DFT code, PBEsol+U search for the lowest filling of the orbitals, 2 runs (22 atoms, 2×2×2 k-mesh, spin-polarised, light settings): 8 to 14 s each on 4 vCPUs.", "Our DFT code, PBEsol+U relaxation (22 atoms, 4×4×4 k-mesh, spin-polarised, 5 steps): 12 s on 4 vCPUs (Intel Xeon 6975P-C).", "Our DFT code, PBEsol+U single point with band energies, 2 runs (22 atoms, 6×6×6 k-mesh, spin-polarised): 16 s (bands at 12 k-points) and 27 s (bands at 30 k-points) on 4 vCPUs.", "Our DFT code, PBEsol+U DFPT permittivity and Born charges with their ground state (22 atoms, 5×5×5 k-mesh, 6×6×6 k-mesh for the field's response in a reduced basis, spin-polarised): 2.1 min on 16 vCPUs (AMD EPYC).", "phonopy, phonon spectrum and thermal properties from given force constants (22 atoms): 5 s on 4 vCPUs (AMD EPYC).", "phonopy, phonon density of states from given force constants (22 atoms): 3 s on 4 vCPUs (AMD EPYC).", "phonopy, phonon dispersion from given force constants (22 atoms): 2 s on 4 vCPUs (Intel Xeon).", "Together these used 18 vCPU-hours and 9 s of an H100."]}}